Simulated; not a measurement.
{"formula": "Mg2GeO4", "space_group": "Fd-3m", "property": "relaxed structure and formation energy", "method": {"name": "r²SCAN", "program": "dft", "known_error": "On oxides and halides in our tests, it missed measured formation enthalpies by 0.07 eV per atom and volumes by 1% on average. Its competing phases and elements may have used one too. Put on one zero, their energies agreed within 0.13 meV per atom in nine of ten, but about one magnetic run in fifty ended in another state."}, "notes": ["A learned potential took the relaxation's first steps, and DFT finished it. No distortion of lower symmetry was looked for, except any that an order of spins or orbitals brings, so the crystal may be unstable against one.", "The hull is built from a list of measured and predicted phases of these elements, in the same method. Most of those were relaxed by a learned potential and then loosely by DFT, which in a few left the potential's cell as it was.", "The measured crystal that matches it was made under high pressure, and may be only metastable at normal pressure.", "The formation energy is relative to hcp Mg, diamond Ge and O₂ molecules.", "The gap in r²SCAN is typically 20 to 30% too narrow, by our tests."], "structure": {"origin_choice": 2, "cell": {"a": 8.248}, "sites": [["Mg", "16c", 0, 0, 0], ["Ge", "8b", 0.375, 0.375, 0.375], ["O", "32e", 0.2502, 0.2502, 0.2502]], "relaxed_in": "r²SCAN", "before_relaxation": {"source": "a measured one from the Crystallography Open Database", "space_group": "Fd-3m", "origin_choice": 2, "cell": {"a": 8.246}, "sites": [["Mg", "16c", 0, 0, 0], ["Ge", "8b", 0.375, 0.375, 0.375], ["O", "32e", 0.2502, 0.2502, 0.2502]]}}, "values": {"formation_energy_eV_per_atom": -2.568, "energy_above_hull_meV_per_atom": 0, "cohesive_energy_eV_per_atom": 5.23, "band_gap_eV": 4.12, "gap_is_direct": true, "least_direct_gap_eV": 4.12, "density_g_per_cm3": 4.39, "volume_Å3_per_atom": 10.02, "magnetic_order": "none", "dimensions_of_bonding": 3, "is_polar": false, "nearest_neighbours_Å": {"Ge–O": 1.78, "Mg–O": 2.06}, "neighbours": {"Mg": "6 O at 2.06 Å [MgO₆ octahedron]", "Ge": "4 O at 1.78 Å [GeO₄ tetrahedron]", "O": "1 Ge at 1.78 Å and 3 Mg at 2.06 Å"}, "shortest_distances_of_other_pairs_Å": {"Mg–Mg": 2.92, "Mg–Ge": 3.42, "Ge–Ge": 3.57}, "lowest_mixture_of_other_formulas": [{"formula": "Mg14Ge5O24", "space_group": "Pbam", "share_of_atoms": 0.682, "formation_energy_eV_per_atom": -2.642, "structure_is_from": "the Materials Project"}, {"formula": "MgGeO3", "space_group": "C2/c", "share_of_atoms": 0.318, "formation_energy_eV_per_atom": -2.351, "structure_is_from": "the Materials Project"}], "energy_above_that_mixture_meV_per_atom": -18}, "measured": ["Measured at an unlisted temperature: a = 8.246 Å (Thomas et al., American Mineralogist, 2008; COD 9010486). That crystal was made under high pressure. The relaxed volume is 0.1% larger. In the measured cell, the relaxed fractional coordinates put every atom within 0.01 Å of its measured place.", "The measured highest zone-centre phonon that isn't an LO mode is 777 cm⁻¹, at room temperature (quoted by Pramanik et al., arXiv:2012.13310, 2020).", "The measured refractive index is 1.769, on a powder (Swanson et al., NBS Circular 539, 1960).", "Measured: density 4.389 g/cm³ (spinel, single crystal, 298 K).", "Measured: density 4.38 g/cm³ (spinel).", "Measured on Mg2GeO4 (spinel, Fd-3m): optical gap 5.1 eV (film, spectroscopic ellipsometry).", "Measured: volume 10.01 Å³/atom (diffraction)."], "notes_on_the_results": {"notes": ["Through its 6 O, Mg shares edges with 6 Mg, and corners with 6 Ge. Through its 4 O, Ge shares corners with 12 Mg.", "Another structure of this formula, one from the Materials Project in space group Pnma, lies 18 meV per atom above the crystal.", "The relaxed crystal is itself among the listed phases, one from the Materials Project, and the Materials Project or the COD lists a sample in its space group.", "No moments survive from a start with parallel spins.", "The band gap is direct, at Γ."]}, "run_times": {"relaxation_and_ground_state": ["r²SCAN single point, 2 runs (14 atoms): 5 s (4×4×4 k-mesh, spin-polarised) and 7 s (7×7×7 k-mesh) on 4 vCPUs.", "r²SCAN relaxation (14 atoms, 4×4×4 k-mesh, 2 steps): 6 s on 4 vCPUs (Intel Xeon Platinum 8259CL).", "r²SCAN single point with band energies, 2 runs (14 atoms, 4×4×4 k-mesh): 4 s (bands at 2 k-points) and 5 s (bands at 32 k-points) on 4 vCPUs (Intel Xeon 6975P-C).", "Together these used 1.8 vCPU-minutes."]}}